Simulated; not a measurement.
{"formula": "MgAuZn3", "space_group": "P2_1/m", "property": "Bader charges", "method": {"name": "r²SCAN, with Bader's analysis of the density", "program": "our DFT code", "known_error": "In our tests on over 100 crystals, our DFT code's and VASP's mean charges of an element differed by 0.01 e in the median, and by about 0.3 e at most, in perchlorates, where our DFT code's match a calculation with all the electrons."}, "notes": ["Sites are numbered by element in the order of the structure's list, and are given only where an element's atoms differ by 0.05 e or more.", "A Bader charge is not an oxidation state: in a salt it's usually smaller, and in an alloy it also counts how the atoms share the space.", "Our own script averages the atoms' charges, and gives any maximum of the density on a bond between two like atoms of a non-metal or metalloid to those atoms.", "Electrons between the atoms, as in an electride, count as an atom's unless the density has a maximum there.", "The values leave out spin–orbit coupling."], "structure": {"cell": {"a": 4.936, "b": 5.177, "c": 6.919, "beta": 110.32}, "sites": [["Mg", "2e", 0.0741, 0.25, 0.3522], ["Au", "2e", 0.6801, 0.25, 0.537], ["Zn", "2e", 0.068, 0.25, 0.9032], ["Zn", "4f", 0.4816, 0.502, 0.1804]], "relaxed_in": "r²SCAN", "starting_structure": "a calculated one from the Alexandria database"}, "values": {"mean_charges_e": {"Mg": 1.6, "Au": -1.49, "Zn": -0.04}, "charges_of_unlike_sites_e": {"Zn1": -0.16, "Zn2": 0.02}, "mean_basin_volumes_Å3": {"Mg": 6.4, "Au": 27.0, "Zn": 16.5}}, "ground_state": {"method": "r²SCAN", "program": "our DFT code", "energy_above_hull_meV_per_atom": 45, "magnetic_order": "none"}, "run_times": {"this_property": ["Our DFT code, r²SCAN single point with Bader charges (10 atoms, 560 k-points): 18 s on 16 vCPUs (AMD EPYC)."]}}